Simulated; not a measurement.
{"formula": "InGaHfF6", "space_group": "C2", "property": "Bader charges", "method": {"name": "r²SCAN, with Bader's analysis of the density", "program": "our DFT code", "known_error": "In our tests on over 100 crystals, our DFT code's and VASP's mean charges of an element differed by 0.01 e in the median, and by about 0.3 e at most, in perchlorates, where our DFT code's match a calculation with all the electrons."}, "notes": ["A Bader charge is not an oxidation state: in a salt it's usually smaller, and in an alloy it also counts how the atoms share the space.", "Our own script averages the atoms' charges, and gives any maximum of the density on a bond between two like atoms of a non-metal or metalloid to those atoms.", "The values leave out spin–orbit coupling.", "The remaining notes are on the crystal's structure and ground state.", "The gap of a halide in r²SCAN is typically 25 to 35% too narrow, by our tests."], "caution": "The crystal's structure or ground state is in some doubt; see the notes after the results.", "values": {"mean_charges_e": {"In": 0.97, "Ga": 0.9, "Hf": 2.89, "F": -0.79}, "mean_basin_volumes_Å3": {"In": 33.9, "Ga": 25.6, "Hf": 9.9, "F": 17.5}}, "structure": {"cell": {"a": 6.009, "b": 11.808, "c": 5.027, "beta": 87.19}, "sites": [["In", "2a", 0, 0, 0], ["Ga", "2b", 0, 0.348, 0.5], ["Hf", "2b", 0, 0.6941, 0.5], ["F", "4c", 0.1229, 0.5785, 0.2514], ["F", "4c", 0.1261, 0.8201, 0.2625], ["F", "4c", 0.2034, 0.2063, 0.3262]], "relaxed_in": "r²SCAN", "starting_structure": "a calculated one from the Alexandria database"}, "ground_state": {"method": "r²SCAN", "program": "our DFT code", "energy_above_hull_meV_per_atom": 167, "magnetic_order": "none"}, "notes_on_the_results": {"notes": ["The basins leave out 2% of the cell, where the density is under 0.001 electrons per bohr³.", "The remaining notes are on the crystal's structure and ground state.", "The crystal's relaxation moved far from the starting structure."]}, "run_times": {"this_property": ["Our DFT code, r²SCAN single point with Bader charges (9 atoms, 252 k-points): 29 s on 4 vCPUs (AMD EPYC)."]}}